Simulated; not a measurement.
{"property": "how strain changes a hop's barrier", "host": "monoclinic HfO2", "formula": "HfO2", "defect": "an interstitial As", "symbol": "As_i", "method": "Plane-wave PAW DFT, in a supercell of 144 sites with one k-point away from Γ, Gaussian smearing of 0.01 eV and no symmetry, at 0 K and without vibrations, dispersion or spin–orbit coupling. The starts are the lowest form and the highest saddle of the lowest path for long-range travel that a search with elastic bands had found in r²SCAN, without strain and with an older build. r²SCAN relaxed the atoms to 0.005 eV/Å without strain, and to 0.01 at each strain of the series. The saddle, to twice those forces, came from a minimum-mode search that tested its curvature and order once but not its ends, and was mostly followed by relaxations across that mode and our own Newton steps along it. HSE06 and PBEsol each moved the atoms again, without strain. Each method has its own lattice and elastic constants, and its cutoff's middle is 570 eV in r²SCAN, 510 eV in HSE06 and 510 eV in PBEsol. Each relaxed cell was searched for lower electronic states. A strained one starts from the unstrained structure and magnetic order, so another form may come lower under strain. Dipoles come from the stress less the perfect supercell's, averaged over the defect's own symmetry. Charged formation energies have Kumagai and Oba's correction, with r²SCAN's static permittivity and its slope in the strain. Their dipoles take the band edge's own slope, in place of the program's estimated offset. A barrier is a plain difference of energies.", "known_error": "This kind missed its check against measurements. The main methods missed five measured migration volumes, all small, by 93% of their mean size on average. Only one was in a host with a gap, germanium, where r²SCAN has the right sign but over twice the size. No saddle's anisotropy was checked. A migration volume can depend on the supercell's size, mostly in oxides and Ge. In r²SCAN a larger supercell changed 13 of 77 migration volumes by over 10% and 0.5 Å³, with a median of 19% among those. Ten of them were among the 32 in oxides, and two among the five in Ge.", "definitions": "Strain and stress are positive in tension. The conventional cell's a lies along x and its b in the plane of x and y, and tensors are listed as xx, yy, zz, yz, xz and xy. The elastic dipole is minus the formation energy's slope in the strain, with the atoms' chemical potentials fixed. The relaxation volume is that energy's slope in the pressure, where 1 Å³ is 6.24 meV/GPa. It's the crystal's change of volume at a fixed number of sites. An atom's listed neighbours are only its nearest, and may leave out bonds that are over about a tenth longer. A charged defect's values depend on where its electrons go, and have the Fermi level tied to the valence band's top unless they name the conduction band. Where a strain splits either edge, dipoles and slopes take its mean. The barrier is the saddle's energy over the lowest form's, which needn't lie beside it, and leaves out the defect's formation. The migration dipole is the saddle's less the mean over the lowest form's orientations, and a positive migration volume means that pressure raises the barrier. Under biaxial strain the crystal is a film on the named plane with a free face, and under uniaxial stress a bar along the named direction with free sides, both by linear elasticity.", "notes": ["This charge needn't be the stable one at a given Fermi level.", "The series changes the barrier by more than the margin at which the search met another form. No such rival was strained, so at the larger strains this needn't be the barrier to travel.", "Without strain, one such path runs only within one plane, or any equivalent one, and the search found none as low that spreads further.", "At a biaxial strain of -2% in r²SCAN, the lowest form may have changed its form, as an atom moved 0.32 Å.", "At a biaxial strain of -2% in r²SCAN, the saddle may have changed its form, as an atom moved 0.51 Å and its energy is 16 meV higher than the stresses account for."], "host_crystal": {"space_group": "P2_1/c", "a_b_c_Å": {"r²SCAN": [5.113, 5.182, 5.295], "HSE06": [5.127, 5.174, 5.302], "PBEsol": [5.096, 5.177, 5.271]}, "β_in_r²SCAN_degrees": 99.5, "volume_per_atom_Å3": {"r²SCAN": 11.53, "HSE06": 11.56, "PBEsol": 11.43}, "bulk_modulus_GPa": {"r²SCAN": 195, "HSE06": 209, "PBEsol": 185}, "elastic_constants_in_r²SCAN_GPa": {"C11": 346, "C12": 180, "C13": 97, "C15": 48, "C22": 431, "C23": 173, "C25": -9, "C33": 280, "C35": 8, "C44": 96, "C46": -11, "C55": 100, "C66": 142}, "band_gap_eV": {"r²SCAN": 4.59, "HSE06": 5.72, "PBEsol": 3.97}, "gap_under_pressure_meV_per_GPa": {"r²SCAN": 5.4, "HSE06": 0.4, "PBEsol": 9.3}}, "lowest_form": {"charge": -1, "net_spin_μB": 0, "structure_in_r²SCAN": {"point_group_within_0.1_Å": "1", "in_words": "One As lies between the sites, with 1 O at 1.92 Å and 4 Hf at 2.46 to 2.73 Å. One O has 1 As at 1.92 Å, 1 Hf at 2.11 Å and 2 Hf at 2.29 to 2.41 Å, and lies 0.72 Å from a site of O, which in the perfect crystal has 3 neighbours at a mean 2.08 Å. The host's other largest moves are O by 0.47 Å and O by 0.39 Å.", "nearest_atoms_Å": ["O -0.37 0.71 0.53", "As 0.37 -0.71 -0.53", "Hf 1.16 1.75 -0.50", "Hf 0.61 -0.56 2.16", "Hf -2.01 -0.98 0.06", "O -0.86 -2.91 -0.56", "Hf 1.48 -0.51 -3.01", "O 0.48 1.23 -2.54"]}, "Bader_charges_and_volumes_in_r²SCAN": "As -0.32 e and 16.6 Å³; O -1.24 e and 11.2 Å³; the perfect host's Hf +2.73 e and 9.8 Å³; the perfect host's O -1.36 e and 12.4 Å³", "elastic_dipole_eV": {"r²SCAN": [18.7, 27.4, 10.9, -4.1, 1.7, 3.7], "HSE06": [17.6, 27.7, 8.8, -4.3, 2.0, 3.9], "PBEsol": [17.2, 24.8, 11.7, -3.9, 1.6, 3.6]}, "relaxation_volume_Å3": {"r²SCAN": 12.2, "HSE06": 11.0, "PBEsol": 12.5}, "relaxation_volume_with_the_Fermi_level_at_the_conduction_band_Å3": {"r²SCAN": 11.3, "HSE06": 10.9, "PBEsol": 11.0}}, "saddle": {"charge": -1, "net_spin_μB": 0, "structure_in_r²SCAN": {"point_group_within_0.1_Å": "1", "in_words": "One As has 1 O at 1.90 Å and 3 Hf at 2.35 to 2.57 Å, and lies 0.64 Å from a site of O, which in the perfect crystal has 4 neighbours at a mean 2.20 Å. One O lies between the sites, with 1 As at 1.90 Å, 2 Hf at 2.08 to 2.10 Å, 1 O at 2.26 Å and 1 Hf at 2.28 Å. The host's other largest moves are O by 0.38 Å, Hf by 0.35 Å, Hf by 0.35 Å and O by 0.32 Å.", "nearest_atoms_Å": ["O 0.81 0.49 -0.09", "As -0.81 -0.49 0.09", "Hf 1.47 -1.39 -0.68", "Hf 0.88 0.79 1.99", "O 0.20 2.52 0.70", "Hf -0.91 1.47 -1.21", "Hf -1.42 -2.04 1.87", "O 2.73 -0.07 -1.52"]}, "Bader_charges_and_volumes_in_r²SCAN": "As -0.31 e and 17.9 Å³; O -1.22 e and 9.5 Å³", "elastic_dipole_eV": {"r²SCAN": [34.7, 37.9, 35.3, -11.9, -3.4, 0.9], "HSE06": [33.9, 38.0, 35.3, -12.5, -3.4, 1.1], "PBEsol": [32.4, 35.8, 32.9, -11.2, -3.5, 1.0]}, "relaxation_volume_Å3": {"r²SCAN": 29.6, "HSE06": 27.4, "PBEsol": 29.3}, "relaxation_volume_with_the_Fermi_level_at_the_conduction_band_Å3": {"r²SCAN": 28.7, "HSE06": 27.3, "PBEsol": 27.8}}, "hop": {"largest_moves_between_its_ends": "As by (-0.5, -1.9, -1.9) Å and O by (-0.8, -0.6, 0.5) Å", "barrier_eV": {"r²SCAN": 1.78, "HSE06": 1.73, "PBEsol": 1.87}, "migration_dipole_eV": {"r²SCAN": [16.0, 10.5, 24.4, -11.9, -5.1, 0.9], "HSE06": [16.2, 10.3, 26.5, -12.5, -5.4, 1.1], "PBEsol": [15.2, 10.9, 21.2, -11.2, -5.0, 1.0]}, "migration_volume_Å3": {"r²SCAN": 17.4, "HSE06": 16.4, "PBEsol": 16.8}, "slopes_of_the_barrier": {"meV_per_%_of_biaxial_strain": {"(0 0 1)": {"r²SCAN": -48, "HSE06": -40, "PBEsol": -78}}, "meV_per_%_of_strain_under_uniaxial_stress": {"[1 0 0]": {"r²SCAN": -123, "HSE06": -115, "PBEsol": -115}}}, "classical_rates_with_an_assumed_prefactor_of_1e13_per_s": {"at_400_°C": {"log10_of_hops_per_s": {"r²SCAN": -0.3, "HSE06": 0.1, "PBEsol": -1.0}, "factor_at_1_GPa_of_pressure": {"r²SCAN": 0.15, "HSE06": 0.17, "PBEsol": 0.16}, "range_of_the_methods_in_decades": 1.1}, "at_1000_°C": {"log10_of_hops_per_s": {"r²SCAN": 6.0, "HSE06": 6.2, "PBEsol": 5.6}, "factor_at_1_GPa_of_pressure": {"r²SCAN": 0.37, "HSE06": 0.39, "PBEsol": 0.38}, "range_of_the_methods_in_decades": 0.6}}}, "agreement_of_the_methods": "Each of the defect's volumes and slopes has 3 methods. Of the 7 that aren't close to zero, they agree on every sign, and their range is a median 7% of the largest size.", "series_in_r²SCAN": {"hydrostatic_pressure": {"volume_change_%": [-1.5, 0.0, 1.5], "pressure_GPa": [2.81, 0.0, -3.03], "lowest_form": {"mean_distance_from_As_to_its_1_nearest_O_Å": [1.912, 1.918, 1.927]}, "saddle": {"mean_distance_from_As_to_its_1_nearest_O_Å": [1.9, 1.897, 1.89]}, "barrier_eV": [2.082, 1.779, 1.455]}, "biaxial_strain_on_(0 0 1)": {"strain_%": [-2.0, -1.0, 0.0, 1.0, 2.0], "stress_GPa": [-8.93, -4.41, 0.0, 4.25, 8.31], "volume_change_per_unit_strain": 1.05, "lowest_form": {"mean_distance_from_As_to_its_1_nearest_O_Å": [1.943, 1.924, 1.918, 1.919, 1.928]}, "saddle": {"mean_distance_from_As_to_its_1_nearest_O_Å": [1.975, 1.91, 1.897, 1.891, 1.891]}, "barrier_eV": [1.903, 1.826, 1.779, 1.73, 1.677]}, "uniaxial_stress_along_[1 0 0]": {"strain_%": [-1.0, 0.0, 1.0], "stress_GPa": [-2.36, 0.0, 2.48], "volume_change_per_unit_strain": 0.52, "lowest_form": {"mean_distance_from_As_to_its_1_nearest_O_Å": [1.918, 1.918, 1.922]}, "saddle": {"mean_distance_from_As_to_its_1_nearest_O_Å": [1.905, 1.897, 1.89]}, "barrier_eV": [1.904, 1.779, 1.661]}}, "run_times": ["r²SCAN relaxation and search for lower states of the perfect supercell, in the DFT code (144 atoms): 178 s on 16 vCPUs (AMD EPYC).", "r²SCAN relaxation and search for lower states, in the DFT code (145 atoms): 292 s on 16 vCPUs (AMD EPYC).", "r²SCAN relaxations and searches for lower states under strain of the perfect supercell, in the DFT code, 3 runs (144 atoms): 237 to 475 s each on 16 vCPUs (AMD EPYC).", "r²SCAN relaxations and searches for lower states under strain, in the DFT code (145 atoms): 1,906 s on 16 vCPUs (AMD EPYC).", "r²SCAN saddle search and search for lower states, in the DFT code (145 atoms): 877 s on 16 vCPUs (AMD EPYC).", "r²SCAN saddle searches and searches for lower states under strain, in the DFT code (145 atoms): 3,108 s on 16 vCPUs (AMD EPYC).", "HSE06 relaxation and search for lower states of the perfect supercell, in the DFT code (144 atoms): 42 s on one H200.", "HSE06 relaxation and search for lower states, in the DFT code (145 atoms): 50 s on one H200.", "HSE06 saddle search and search for lower states, in the DFT code (145 atoms): 51 s on one H200.", "PBEsol relaxation and search for lower states of the perfect supercell, in the DFT code (144 atoms): 105 s on 8 vCPUs (AMD EPYC).", "PBEsol relaxation and search for lower states, in the DFT code (145 atoms): 266 s on 8 vCPUs (AMD EPYC).", "PBEsol saddle search and search for lower states, in the DFT code (145 atoms): 280 s on 8 vCPUs (AMD EPYC)."]}